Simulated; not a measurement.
{"film": "amorphous In–Ga–Zn oxide (In:Ga:Zn = 5:1:6)", "defect": "one H in an oxygen vacancy", "method": "Plane-wave PAW DFT in VASP 6.6.1, with the potentials In_d, Ga_d_GW, Zn, O and H, at 450 eV, in a periodic amorphous cell of about 72 metal atoms, made self-consistent at the one k-point (¼, ¼, ¼). Each run begins with a rough one in PBEsol, which in a charged cell gives a BRMIX warning, as it starts from neutral atoms. Every run is a single point at a structure that r²SCAN relaxed in our DFT code, in a cell that a learned potential had quenched. A defect's structure is a minimum from a search about one site. It needn't be the lowest there, nor its charge the stable one. The cell has one defect for about 100 O, and a uniform background cancels any charge. Its O are matched to the perfect film's by the least movement, which also names any vacant site, and a distance from the defect is from the nearest of that site and its H. r²SCAN and LAK are meta-GGAs, and HSE06 is a screened hybrid. A quadrupole coupling, as NMR sees it, is C_Q = eQV_zz/h, where V_zz is the largest principal value in size of the electric field gradient at the nucleus, with the atoms at rest and no spin. η is that tensor's asymmetry, from 0 to 1, and near 1 the sign of C_Q means little. Q is 2.85783 for ²H, −25.58 for ¹⁷O, 772 for ¹¹⁵In, 107 for ⁷¹Ga and 122 for ⁶⁷Zn, in mb (Pyykkö, Mol. Phys. 116, 1328, 2018), the last good to 8%. The cores are frozen, so their polarisation is left out. The atoms described are any H, any hydroxyl's O, the nearest metal to any H on metal and, where electrons are trapped, the nearby metal or pair of metals whose spheres gain most s electrons in r²SCAN. Beside an H, those must also match the metals that hold the electrons in our DFT code. If that leaves no O or no metal, the most changed one is added, which is that within 4 Å whose 1s level the defect moves most, up or down. In, Ga and Zn count as bonded to O within 2.65, 2.35 and 2.5 Å, and to H within 2.45, 2.2 and 2.25, and H to O within 1.3.", "film's_making": "The film is modelled by 7 cubic, periodic and stoichiometric cells of 162 atoms, with no surface and no hydrogen of their own. A learned potential cooled each from a melt, at 10 K/ps from 1,900 to 700 K, at no pressure. 1 more of this film's cells was dropped for beginning to crystallise. r²SCAN relaxed the cells to zero pressure, though a cube keeps a shear stress of about 1 GPa, and aged them: it put a vacancy (neutral, and +2) or a proton at each O, or a hydride beside each metal atom, relaxed, undid that and relaxed again, and kept any form that was over 0.04 eV lower with no O–O or metal–metal bond. A wider search can still find lower ones. A sputtered or ALD film isn't made so, and its structure may differ.", "known_errors": "Against PySCF's r²SCAN with all electrons in 11 small molecules, the gradients at In, Ga and Zn were on average 10 to 12% too small with the usual potentials, and 2 to 4% with semicore ones, which free the next s and p shells. With either they were about 4% too small at O, and 3% too large at H. In four cells of amorphous InGaZnO₄, semicore potentials raised In's by 10%, Ga's by 9% and Zn's by 4%. No value here is corrected for that. In five defects' cells with the usual potentials, a cutoff of 600 eV or four k-points moved an element's in r²SCAN by under 1% on average. No larger cell was tried, and no second code has repeated a film.", "lab_check": "Against seven measured couplings of Zn, Ga and O in crystalline oxides and hydroxides, r²SCAN's median miss was 20%, which misses our bar of 15%, LAK's 20% and HSE06's 18%. r²SCAN's were 20 to 26% too small at three Ga, 43% at the one Zn, and up to 17% too large at three O. With semicore potentials, which we tried afterwards, its median miss was 18%. We found none at In or H, or in a film.", "series": "Quadrupole couplings: single H atoms in oxygen vacancies in amorphous In–Ga–Zn oxide (In:Ga:Zn = 5:1:6)", "cell": {"name": "cell 1, site 138, from a later search", "atoms_with_no_defect": "In30 Ga6 Zn36 O90", "side_Å": 12.66, "film's_density_g/cm³": 6.14}, "charge": "−1", "hydrogen_is": "H on metal", "metals_about_the_vacant_site_in_the_perfect_film": "InGaZn", "atoms_within_4_Å_of_the_defect_or_described_below,_by_their_numbers_in_this_cell,_xyz_in_Å": "the vacant site: 1.53 -2.04 -0.91; H 161: 0.00 0.00 0.00; Ga 30: 1.67 -1.41 -2.32; Zn 44: -0.44 1.14 -1.09; Zn 37: 0.00 -2.70 -0.90; In 17: -1.07 0.92 1.73; In 14: 3.41 -1.57 0.37; O 104: -2.22 1.39 -0.05; O 94: 0.80 1.94 1.70; O 123: 4.00 -3.22 -0.65; O 124: 3.52 -1.15 -2.73; O 106: 2.02 -1.54 1.90; O 105: -1.74 -1.86 -1.46; O 74: -2.13 -0.90 1.89; O 160: 1.46 0.48 -2.61; In 6: -2.97 -0.57 -0.19; O 93: -0.01 -4.49 -1.90; O 156: 0.29 -1.92 -3.70; O 83: 0.62 2.83 -1.16; O 84: -0.63 -3.53 0.83; Zn 38: 0.64 -2.81 2.02; O 154: 3.10 0.49 0.34; In 16: 1.93 0.44 2.61; O 134: -1.14 0.88 -3.01; O 150: -0.11 0.04 3.53; In 20: 2.84 1.59 -1.46; Zn 48: -1.49 -1.02 -3.17; Zn 63: 1.43 3.41 0.54; Zn 53: -0.13 -3.87 -3.73; In 21: 4.90 -2.78 -2.52; In 2: 1.36 -5.92 -1.44; O 158: 3.43 -4.09 -3.66", "about_this_form": ["In r²SCAN this form's highest filled level lies over the conduction edge or within 0.3 eV of it, so in a larger cell the band may take its electrons.", "Its H is bonded as at charge +1, and metals nearby trap the two further electrons. Except in Ga-rich films with no In, such forms nearly always lie over their site's form at +1 in HSE06, even with the Fermi level at the conduction edge."], "nuclei": [{"nucleus": "²H of atom 161", "is": "an H on metal", "neighbours_(and_how_many_O_each_metal_has)": "Zn at 1.64 Å (3 O), In at 2.24 Å (5 O); nearest O at 2.61 and 2.70 Å", "C_Q_MHz": {"r²SCAN": 0.043, "LAK": 0.044, "HSE06": 0.045}, "η": {"r²SCAN": 0.41, "LAK": 0.42, "HSE06": 0.4}}, {"nucleus": "¹⁷O of atom 160", "is": "the most changed O within 4 Å", "neighbours_(and_how_many_O_each_metal_has)": "Ga at 1.86 Å (4 O), Ga at 1.92 Å (3 O), In at 2.11 Å (6 O)", "from_the_defect_Å": 3.03, "in_the_perfect_film": "Ga at 1.90 Å (4 O), Ga at 1.93 Å (4 O), In at 2.16 Å (5 O), Zn at 2.19 Å (4 O)", "moved_from_there_Å": 0.19, "in_the_perfect_film_in_r²SCAN": {"C_Q_MHz": 2.67, "η": 0.67}, "C_Q_MHz": {"r²SCAN": 5.12, "LAK": 4.89, "HSE06": 5.27}, "η": {"r²SCAN": 0.42, "LAK": 0.43, "HSE06": 0.41}}, {"nucleus": "⁶⁷Zn of atom 44", "is": "the nearest metal to an H on metal", "neighbours": "O at 1.99, 2.06 and 2.07 Å; H at 1.64 Å; nearest metal In at 2.90 Å", "from_the_defect_Å": 1.64, "in_the_perfect_film": "O at 1.86, 1.92, 2.04 and 2.19 Å; nearest metal Ga at 2.81 Å", "moved_from_there_Å": 0.3, "in_the_perfect_film_in_r²SCAN": {"C_Q_MHz": 36.7, "η": 0.49}, "C_Q_MHz": {"r²SCAN": -16.3, "LAK": -16.8, "HSE06": -17.1}, "η": {"r²SCAN": 0.61, "LAK": 0.61, "HSE06": 0.61}}, {"nucleus": "⁷¹Ga of atom 30", "is": "a metal with a share of the trapped electrons", "neighbours": "O at 1.91, 1.92 and 2.02 Å; nearest metal Zn at 2.54 Å", "from_the_defect_Å": 1.55, "in_the_perfect_film": "O at 1.81, 1.85, 1.88 and 1.90 Å; nearest metal Zn at 3.08 Å", "moved_from_there_Å": 0.27, "s_electrons_gained_in_r²SCAN": 0.13, "in_the_perfect_film_in_r²SCAN": {"C_Q_MHz": 19.8, "η": 0.3}, "C_Q_MHz": {"r²SCAN": -26.1, "LAK": -27.3, "HSE06": -27.2}, "η": {"r²SCAN": 0.84, "LAK": 0.8, "HSE06": 0.82}}], "other_atoms_within_4_Å": {"columns": "the atom (and its neighbours), its distance from the defect in Å, C_Q in MHz in the perfect film in r²SCAN, the same here in r²SCAN, LAK and HSE06, and η here in r²SCAN", "rows": ["Zn 37 (3 O, was 4 O) 1.67 -7.7 10.4 10.9 10.8 0.77", "In 17 (5 O and 1 H, was 5 O) 2.24 252 191 189 202 0.82", "In 14 (4 O, was 5 O) 2.32 -238 -301 -299 -321 0.20", "O 104 (In2Zn) 2.61 3.20 1.89 1.76 1.98 0.34", "O 94 (In2Zn2) 2.70 2.94 3.11 2.95 3.26 0.93", "O 123 (In3, was In4) 2.75 3.68 5.29 4.88 5.55 0.55", "O 124 (InGaZn) 2.84 3.67 -3.72 -3.53 -3.74 0.80", "O 106 (In2Zn) 2.89 4.45 4.88 4.55 5.11 0.48", "O 105 (InZn3) 2.93 1.40 1.33 1.25 1.37 0.49", "O 74 (In3Zn) 2.99 4.09 4.15 3.82 4.45 0.24", "In 6 (6 O) 3.03 198 -144 -142 -153 0.93", "O 93 (InZn2) 3.06 -2.35 -2.64 -2.47 -2.86 0.84", "O 156 (GaZn3) 3.06 -3.24 -1.77 -1.73 -1.79 0.71", "O 83 (In2Zn2, was InZn2) 3.12 3.98 2.93 2.70 3.09 0.68", "O 84 (Zn4) 3.15 -2.80 -2.74 -2.61 -2.79 0.78", "Zn 38 (3 O) 3.15 50.1 51.2 52.3 52.1 0.33", "O 154 (In4) 3.16 3.53 3.65 3.38 3.81 0.19", "In 16 (6 O) 3.28 222 178 177 186 0.80", "O 134 (GaZn3) 3.34 -2.70 -2.80 -2.72 -2.87 0.78", "O 150 (In3Zn) 3.53 2.87 3.07 2.93 3.23 0.75", "In 20 (6 O, was 5 O) 3.57 331 328 327 345 0.44", "Zn 48 (4 O) 3.65 -22.9 -16.6 -16.8 -17.0 0.57", "Zn 63 (4 O) 3.74 26.9 28.3 28.9 29.0 0.48", "Zn 53 (4 O) 3.75 16.9 15.7 16.0 15.8 0.29", "In 21 (6 O) 3.81 -203 -156 -156 -163 0.59", "In 2 (4 O) 3.92 293 262 257 275 0.95", "O 158 (In2Ga) 3.93 4.66 4.70 4.37 4.95 0.71"]}, "run_times": ["r²SCAN ground state, with core levels and field gradients, in VASP, 2 runs (162 atoms): 756 to 938 s each on 16 vCPUs (AMD EPYC).", "LAK ground state, with core levels and field gradients, in VASP (162 atoms): 845 s on 16 vCPUs (Intel Xeon).", "HSE06 ground state, with core levels and field gradients, in VASP (162 atoms): 3,013 s on 16 vCPUs (AMD EPYC)."]}